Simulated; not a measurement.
{"formula": "Sc2Rh4GaAl", "space_group": "P4/mmm", "property": "relaxed structure and formation energy", "method": {"name": "r²SCAN", "program": "dft", "known_error": "On alloys and other crystals with few anions or none in our tests, it missed measured formation enthalpies by 0.05 eV per atom and volumes by 1.5% on average. Its competing phases and elements may have used one too. Put on one zero, their energies agreed within 0.13 meV per atom in nine of ten, but about one magnetic run in fifty ended in another state."}, "notes": ["A learned potential took the relaxation's first steps, and DFT finished it. No distortion of lower symmetry was looked for, except any that an order of spins or orbitals brings, so the crystal may be unstable against one.", "The hull is built from a list of measured and predicted phases of these elements, in the same method. Most of those were relaxed by a learned potential and then loosely by DFT, which in a few left the potential's cell as it was.", "In our tests the cohesive energies of 22 transition metals missed by 0.4 eV per atom on average, and a compound carries its elements' errors in proportion.", "The states at the Fermi level are averaged over about 0.1 eV.", "A label such as Sc1 counts that element's sites, in the structure's order.", "Our list of phases has no other structure of this formula, so none was compared."], "structure": {"cell": {"a": 4.372, "c": 6.185}, "sites": [["Sc", "1a", 0, 0, 0], ["Sc", "1d", 0.5, 0.5, 0.5], ["Rh", "4i", 0, 0.5, 0.2482], ["Ga", "1b", 0, 0, 0.5], ["Al", "1c", 0.5, 0.5, 0]], "relaxed_in": "r²SCAN", "before_relaxation": {"source": "a calculated one from the Open Quantum Materials Database", "space_group": "P4/mmm", "cell": {"a": 4.405, "c": 6.237}, "sites": [["Sc", "1a", 0, 0, 0], ["Sc", "1d", 0.5, 0.5, 0.5], ["Rh", "4i", 0, 0.5, 0.2476], ["Ga", "1b", 0, 0, 0.5], ["Al", "1c", 0.5, 0.5, 0]]}}, "values": {"formation_energy_eV_per_atom": -1.099, "energy_above_hull_meV_per_atom": 0, "cohesive_energy_eV_per_atom": 5.63, "band_gap_eV": 0.0, "states_at_fermi_level_per_eV_per_atom": 0.12, "unenhanced_sommerfeld_coefficient_mJ_per_K2_per_mol_of_atoms": 0.28, "density_g_per_cm3": 8.4, "volume_Å3_per_atom": 14.78, "magnetic_order": "none", "dimensions_of_bonding": 3, "is_polar": false, "nearest_neighbours_Å": {"Rh–Al": 2.67, "Sc–Rh": 2.67, "Rh–Ga": 2.68}, "neighbours": {"Sc1": "8 Rh at 2.67 Å, 4 Al at 3.09 Å and 2 Ga at 3.09 Å", "Sc2": "8 Rh at 2.68 Å, 4 Ga at 3.09 Å and 2 Al at 3.09 Å", "Rh": "4 Sc (2 at 2.67 and 2 at 2.68 Å), 2 Al at 2.67 Å, 2 Ga at 2.68 Å and 6 Rh (1 at 3.07, 4 at 3.09 and 1 at 3.11 Å)", "Ga": "8 Rh at 2.68 Å and 6 Sc at 3.09 Å", "Al": "8 Rh at 2.67 Å and 6 Sc at 3.09 Å"}, "lowest_mixture_of_other_formulas": [{"formula": "ScRh2Al", "space_group": "Fm-3m", "share_of_atoms": 0.5, "formation_energy_eV_per_atom": -1.161, "structure_is_from": "the Materials Project"}, {"formula": "ScRh2Ga", "space_group": "Fm-3m", "share_of_atoms": 0.5, "formation_energy_eV_per_atom": -1.038, "structure_is_from": "the Materials Project"}], "energy_above_that_mixture_meV_per_atom": 0}, "notes_on_the_results": {"notes": ["The formation energy is relative to hcp Sc (ferromagnetic in r²SCAN, unlike the real metal; the moments lower it by about 40 meV per atom), fcc Rh, α-Ga and fcc Al.", "No lower state came from starting with parallel spins.", "Its electrons could fill whole bands, but these overlap the next by at least 0.71 eV."]}, "run_times": {"relaxation_and_ground_state": ["The learned potential PET-MAD, first guess at the structure, which DFT may not use (8 atoms): 13 s on 4 vCPUs (Intel Xeon).", "r²SCAN single point, 5 runs (8 atoms): from 8 s (256 k-points, light settings) to 15 s (720 k-points) on 4 vCPUs (AMD EPYC), summing to 57 s.", "r²SCAN relaxation (8 atoms, 288 k-points, 7 steps): 19 s on 4 vCPUs (AMD EPYC).", "r²SCAN single point with band energies (8 atoms, 392 k-points, bands at 186 k-points): 20 s on 4 vCPUs (AMD EPYC).", "Together these used 7.3 vCPU-minutes."]}}